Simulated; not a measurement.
{"formula": "NiAuF6", "space_group": "R-3", "property": "phonon spectrum", "method": {"name": "harmonic phonons by finite displacements in r²SCAN+U", "program": "The DFT code for the forces and phonopy 4.13 for the interpolation, with our own scripts for the force constants and sums", "known_error": "In our tests of r²SCAN on magnetic insulators, mostly with a U, the highest optical frequency at Γ, without any longitudinal shift, was typically 1% from the measured one and at worst 35% (17 crystals), and the entropy, which lacks the spins' part, up to 22% too low (4)."}, "notes": ["The force constants are from frozen waves at 8 distinct wavevectors, on a superlattice that is at least 9 Å across.", "Its magnetic state has less symmetry than its space group, as has any distortion that comes with it, which can split modes, and where it makes two kinds of one named point, the softer is listed.", "The LO–TO splitting is from Born charges and ε∞ found by perturbation theory with PBEsol+U, on the crystal as relaxed in PBEsol+U, with a U of 2.5 eV on Au and 6.2 eV on Ni, so the longitudinal modes and the highest frequency are less sure than the rest.", "The optical frequencies at Γ are without the shift of the longitudinal modes.", "On a superlattice under 10 Å across the displacements may be off by 5% or more, since it has few of the long waves on which they rest.", "The sums over the modes are given whether or not the crystal survives to each temperature, and leave out anharmonicity, thermal expansion and the spins' part.", "The forces are those of its calculated ferrimagnetic order at 0 K.", "An instability between the calculated wavevectors could be missed, as could a weak one to a uniform strain.", "The Debye temperature is that of a Debye spectrum with the same mean frequency, and can lie far from the usual one, which rests on the sound waves.", "The dispersion's lines are in the reciprocal axes of the conventional cell, and run from Γ up to the wave that doubles the primitive cell. A point with * is interpolated, which is least sure for the lowest branches, and can make a real mode imaginary. At ζ = 0 the longitudinal modes have their shift for that direction. On a superlattice under 10 Å across, a low mode with * can be off by half or more, as one was in our test of HfVGe. The moments make some equivalent directions unlike. Each line is only one of those, and its indices don't say which.", "Wavevectors q are in the reciprocal axes of the conventional cell.", "The values leave out spin–orbit coupling.", "The remaining notes are on the crystal's structure and ground state.", "r²SCAN+U can choose the wrong magnetic order, or give one to a crystal that really has none."], "caution": "The crystal's structure or ground state is in some doubt; see the notes after the results.", "values": {"has_imaginary_modes": false, "highest_frequency_cm-1": 615, "optical_frequencies_at_gamma_cm-1": [133, 150, 151, 177, 195, 206, 213, 223, 227, 235, 251, 275, 316, 338, 354, 406, 412, 486, 535, 568, 570], "highest_longitudinal_frequency_at_gamma_cm-1": 615, "frequencies_at_zone_boundary_cm-1": {"q = (0, 1/2, 1)": [57, 61, 94, 109, 124, 149, 168, 181, 182, 223, 228, 236, 238, 243, 276, 321, 340, 372, 406, 432, 484, 533, 568, 576], "q = (1/2, 0, 1/2)": [75, 94, 108, 108, 114, 131, 133, 146, 190, 223, 231, 243, 265, 289, 301, 302, 323, 325, 422, 450, 484, 541, 560, 600], "q = (0, 0, 3/2)": [84, 88, 98, 111, 113, 150, 159, 172, 186, 203, 219, 228, 279, 288, 306, 309, 316, 321, 425, 447, 482, 538, 559, 602]}, "dispersion_cm-1": {"(ζ, 0, 0)": {"ζ = 0": [0, 0, 0, 133, 150, 153, 178, 196, 208, 215, 223, 228, 235, 251, 275, 319, 339, 360, 406, 412, 514, 535, 569, 594], "ζ = 3/8*": [59, 63, 84, 123, 127, 144, 156, 172, 199, 210, 219, 244, 258, 267, 289, 294, 327, 351, 418, 447, 485, 540, 567, 589], "ζ = 3/4*": [64, 88, 105, 113, 128, 147, 154, 174, 193, 199, 214, 233, 261, 295, 302, 312, 321, 343, 424, 426, 492, 535, 561, 598], "ζ = 9/8*": [57, 65, 88, 118, 131, 147, 163, 171, 195, 213, 219, 228, 271, 274, 286, 291, 333, 345, 415, 446, 489, 537, 566, 592], "ζ = 3/2": [57, 61, 94, 109, 124, 149, 168, 181, 182, 223, 228, 236, 238, 243, 276, 321, 340, 372, 406, 432, 484, 533, 568, 576]}, "(ζ, ζ, 0)": {"ζ = 0": [0, 0, 0, 133, 150, 152, 177, 201, 207, 215, 223, 227, 235, 251, 275, 317, 340, 356, 406, 412, 505, 535, 568, 605], "ζ = 1/6*": [27, 55, 69, 128, 135, 147, 154, 175, 189, 216, 230, 236, 253, 268, 289, 296, 322, 356, 415, 437, 489, 539, 569, 593], "ζ = 1/4*": [46, 78, 97, 122, 124, 128, 151, 166, 178, 218, 235, 242, 256, 269, 288, 304, 310, 356, 418, 454, 477, 537, 572, 586], "ζ = 1/3*": [67, 81, 95, 113, 129, 133, 158, 161, 172, 214, 235, 242, 258, 261, 284, 300, 329, 357, 418, 453, 479, 531, 574, 581], "ζ = 1/2": [67, 73, 90, 110, 139, 154, 163, 169, 182, 206, 219, 238, 249, 261, 266, 325, 347, 359, 411, 452, 485, 524, 571, 579]}, "(0, 0, ζ)": {"ζ = 0": [0, 0, 0, 133, 150, 151, 177, 196, 211, 218, 223, 234, 235, 251, 275, 317, 343, 355, 406, 412, 501, 535, 570, 607], "ζ = 3/8*": [24, 26, 35, 132, 145, 153, 176, 191, 209, 212, 220, 228, 250, 257, 278, 314, 340, 352, 409, 417, 499, 535, 568, 606], "ζ = 3/4*": [48, 51, 67, 126, 135, 154, 169, 183, 198, 212, 214, 228, 263, 271, 288, 307, 333, 344, 415, 429, 494, 536, 565, 604], "ζ = 9/8*": [69, 74, 95, 112, 123, 154, 162, 175, 189, 206, 217, 228, 273, 286, 297, 305, 322, 332, 422, 441, 486, 538, 561, 602], "ζ = 3/2": [84, 88, 98, 111, 113, 150, 159, 172, 186, 203, 219, 228, 279, 288, 306, 309, 316, 321, 425, 447, 482, 538, 559, 602]}}, "density_of_states": {"bin_width_cm-1": 40, "percent_of_modes": [1, 6, 8, 12, 10, 11, 9, 8, 8, 0, 6, 3, 3, 4, 8, 0]}, "mean_frequency_cm-1": 277, "mean_frequency_by_element_cm-1": {"Ni": 232, "Au": 170, "F": 302}, "debye_temperature_of_the_mean_frequency_K": 531, "widest_gap_cm-1": 34, "branch_groups": [{"branches": 18, "range_cm-1": [0, 372], "kinetic_energy_percent": {"F": 70, "Ni": 15, "Au": 15}}, {"branches": 4, "range_cm-1": [406, 544], "kinetic_energy_percent": {"F": 93}}, {"branches": 2, "range_cm-1": [559, 615], "kinetic_energy_percent": {"F": 86, "Au": 14}}], "zero_point_energy_meV_per_atom": 51.5, "vibrational_free_energy_meV_per_atom": {"50 K": 51, "100 K": 49, "200 K": 37, "298 K": 15, "600 K": -88, "1000 K": -283}, "vibrational_entropy_J_per_K_mol_atoms": {"50 K": 2.0, "100 K": 6.9, "200 K": 16.7, "298 K": 24.5, "600 K": 40.3, "1000 K": 52.7}, "isochoric_heat_capacity_J_per_K_mol_atoms": {"50 K": 4.1, "100 K": 10.4, "200 K": 17.8, "298 K": 21.0, "600 K": 23.8, "1000 K": 24.5}, "isochoric_specific_heat_at_298_K_J_per_g_K": 0.454, "mean_on_site_force_constant_N_per_m": {"Ni": 232, "Au": 626, "F": 128}, "rms_displacement_along_one_axis_at_298_K_Å": {"Ni": 0.088, "Au": 0.081, "F": 0.116}, "rms_displacement_along_one_axis_at_0_K_Å": {"Ni": 0.041, "Au": 0.03, "F": 0.064}, "rms_displacement_by_axis_at_298_K_Å": {"Ni": {"c": 0.084, "perpendicular to c": 0.09}, "Au": {"c": 0.078, "perpendicular to c": 0.083}, "F": {"c": 0.121, "perpendicular to c": 0.114}}}, "structure": {"cell": {"a": 4.987, "c": 13.967}, "sites": [["Ni", "3a", 0, 0, 0], ["Au", "3b", 0, 0, 0.5], ["F", "18f", 0.0029, 0.3497, 0.7488]], "relaxed_in": "r²SCAN+U (U = 2.4 eV on Ni)", "starting_structure": "a calculated one, made by putting other elements into a structure from the Materials Project or the Crystallography Open Database and relaxing it with the learned potential PET-OMat"}, "ground_state": {"method": "r²SCAN+U", "program": "dft", "energy_above_hull_meV_per_atom": 48, "magnetic_order": "ferrimagnetic"}, "notes_on_the_results": {"notes": ["The zone's boundary is listed only where a wave doubles the cell. The softest mode there has 61% of its kinetic energy on Au, 23% on F and 16% on Ni.", "The remaining notes are on the crystal's structure and ground state.", "A distortion to a lower symmetry strains the crystal by up to 2.9% and shifts atoms by up to 0.08 Å, which is averaged out in the structure that is given.", "The crystal has moments on Au, which has no U, and in our tests on such compounds the gap in r²SCAN+U was typically a third of HSE06's."]}, "run_times": {"this_property": ["r²SCAN+U single point, 124 runs (spin-polarised): from 26 s (8 atoms, 640 k-points) to 87 s (16 atoms, 320 k-points) on 16 vCPUs (AMD EPYC), summing to 1.9 h.", "PBEsol+U single point, 4 runs (8 atoms, spin-polarised): from 7 s (48 k-points, light settings) to 14 s (100 k-points) on 4 vCPUs (AMD EPYC), summing to 43 s.", "PBEsol+U single point (8 atoms, 384 k-points, spin-polarised): 10 s on 16 vCPUs (AMD EPYC).", "PBEsol+U search for the lowest filling of the orbitals, 2 runs (8 atoms, 3×3×3 k-mesh, spin-polarised, light settings): 6 to 7 s each on 4 vCPUs (AMD EPYC).", "PBEsol+U relaxation, 2 runs (8 atoms, spin-polarised): 12 s (432 k-points, 2 steps) and 23 s (210 k-points, 10 steps) on 16 vCPUs (AMD EPYC).", "PBEsol+U single point with band energies, 2 runs (8 atoms, 432 k-points, spin-polarised): 11 s (bands at 44 k-points) and 19 s (bands at 657 k-points) on 16 vCPUs (AMD EPYC).", "PBEsol+U DFPT permittivity and Born charges with their ground state (8 atoms, 240 k-points, further k-points of its own for the field's response, spin-polarised): 66 s on 16 vCPUs (AMD EPYC).", "phonopy, phonon spectrum and thermal properties from given force constants (8 atoms): 3 s on 4 vCPUs (AMD EPYC).", "phonopy, phonon density of states from given force constants (8 atoms): 2 s on 4 vCPUs (AMD EPYC).", "phonopy, phonon dispersion from given force constants (8 atoms): 1 s on 4 vCPUs (AMD EPYC).", "Together these used 31 vCPU-hours."]}}